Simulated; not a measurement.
{"formula": "CaAgSi", "space_group": "Imm2", "property": "plasma frequency and Fermi velocity", "method": {"name": "r²SCAN", "program": "Our DFT code and BoltzTraP2 26.3.1", "known_error": "In our tests on 28 metals, its plasma frequencies missed the measured ones by 13% in the median and were mostly too high, most of all in the magnets Fe and FeSn, at 1.7 and 2.6 times the measured."}, "notes": ["BoltzTraP2 interpolated the bands from 317 irreducible k-points. The sums over the Fermi surface are at 300 K, without spin–orbit coupling. The plasma frequency is Drude's, unscreened. All electrons are taken to have one mean free path λ, which isn't calculated. Correlations that make electrons heavier are left out."], "caution": "The crystal's structure or ground state is in some doubt; see the notes after the results.", "structure": {"cell": {"a": 4.536, "b": 6.973, "c": 7.788}, "sites": [["Ca", "2a", 0, 0, 0], ["Ca", "2b", 0, 0.5, 0.0693], ["Ag", "4d", 0, 0.2204, 0.3716], ["Si", "4d", 0, 0.3179, 0.7036]], "relaxed_in": "r²SCAN", "starting_structure": "a calculated one from the Open Quantum Materials Database"}, "values": {"plasma_frequency_eV": 3.28, "rms_fermi_velocity_1e5_m_per_s": 5.77, "resistivity_times_mean_free_path_1e-16_ohm_m2": 28.6, "lowest_plasma_frequency_eV": 3.07, "highest_plasma_frequency_eV": 3.45, "resistivity_times_mean_free_path_along_best_axis_1e-16_ohm_m2": 22.5, "resistivity_times_mean_free_path_along_worst_axis_1e-16_ohm_m2": 36.6}, "ground_state": {"method": "r²SCAN", "program": "our DFT code", "energy_above_hull_meV_per_atom": 1, "magnetic_order": "none"}, "notes_on_the_results": {"notes": ["The plasma frequency is 3.45 eV along b, 3.32 along a and 3.07 along c, with a root mean square of 3.28. On their own k-mesh, these sums have 0.25 states per eV and atom at the Fermi level.", "The resistivity times λ is 22.5 × 10⁻¹⁶ Ω m² along b, 30.3 along a and 36.6 along c, with a harmonic mean of 28.6.", "The remaining notes are on the crystal's structure and ground state.", "Only estimates put some other structures of this formula higher, so one may still be lower. They rest partly on a stored DFT result in VASP's r²SCAN, shifted by a fit to the scale of our DFT code's r²SCAN, and partly on a structure that a learned potential relaxed, and DFT didn't."]}, "run_times": {"this_property": ["Our DFT code, r²SCAN single point with band energies (6 atoms, 360 k-points, bands at 106 k-points): 26 s on 4 vCPUs (AMD EPYC).", "Our DFT code, r²SCAN single point with band energies, 2 runs (6 atoms, 360 k-points): 16 s (bands at 320 k-points) and 19 s (bands at 317 k-points) on 16 vCPUs (AMD EPYC).", "BoltzTraP2, band interpolation and Boltzmann transport, 2 runs (6 atoms, 3 bands): 8 s (106 irreducible k-points) and 10 s (317 irreducible k-points) on 4 vCPUs (AMD EPYC).", "Together these used 12 vCPU-minutes."]}}